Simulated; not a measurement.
{"formula": "Ag2VO2(AsO4)", "space_group": "P-1", "property": "electric field gradients and quadrupole couplings", "method": {"name": "r²SCAN", "program": "dft", "known_error": "In our tests on 74 crystals, 83 quadrupole couplings of various elements lay typically 10% from the measured ones, and within 25% four times in five, though small ones can be far off."}, "notes": ["The gradients are for atoms at rest. Vzz is the tensor's principal value of largest size. A coupling is the size of eQVzz/h, for the isotope's tabulated quadrupole moment Q (Stone, IAEA, INDC(NDS)-0833, 2021). A site's number counts its element's sites in the structure's order.", "The remaining notes are on the crystal's structure and ground state.", "r²SCAN puts Cu's and Ag's filled d levels too high, so such a compound's gap is typically 0.8 to 1.5 eV too narrow, and can close."], "caution": "Some of these results are doubtful; see the notes after them.", "values": {"sites": {"Ag1": {"Vzz_1e21_V_per_m2": -11.8, "asymmetry": 0.33}, "Ag2": {"Vzz_1e21_V_per_m2": -10.9, "asymmetry": 0.36}, "V": {"Vzz_1e21_V_per_m2": -4.36, "asymmetry": 0.26, "isotope": "51V", "quadrupole_coupling_size_MHz": 5.49, "highest_NQR_line_MHz": 1.17}, "As": {"Vzz_1e21_V_per_m2": -2.02, "asymmetry": 0.8, "Vzz_axis": "at 33° to its shortest bond (to O)", "isotope": "75As", "quadrupole_coupling_size_MHz": 15.2, "highest_NQR_line_MHz": 8.35}, "O1": {"Vzz_1e21_V_per_m2": -3.1, "asymmetry": 0.7, "isotope": "17O", "quadrupole_coupling_size_MHz": 1.92, "highest_NQR_line_MHz": 0.533}, "O2": {"Vzz_1e21_V_per_m2": 12.8, "asymmetry": 0.53, "isotope": "17O", "quadrupole_coupling_size_MHz": 7.95, "highest_NQR_line_MHz": 2.27}, "O3": {"Vzz_1e21_V_per_m2": 3.82, "asymmetry": 0.23, "isotope": "17O", "quadrupole_coupling_size_MHz": 2.36, "highest_NQR_line_MHz": 0.701}, "O4": {"Vzz_1e21_V_per_m2": 12.1, "asymmetry": 0.42, "isotope": "17O", "quadrupole_coupling_size_MHz": 7.49, "highest_NQR_line_MHz": 2.18}, "O5": {"Vzz_1e21_V_per_m2": 12.2, "asymmetry": 0.43, "isotope": "17O", "quadrupole_coupling_size_MHz": 7.58, "highest_NQR_line_MHz": 2.2}, "O6": {"Vzz_1e21_V_per_m2": 13.0, "asymmetry": 0.48, "isotope": "17O", "quadrupole_coupling_size_MHz": 8.04, "highest_NQR_line_MHz": 2.32}}}, "structure": {"cell": {"a": 6.424, "b": 6.376, "c": 7.098, "alpha": 92.69, "beta": 115.85, "gamma": 89.47}, "sites": [["Ag", "2i", 0.1098, 0.3851, 0.2106], ["Ag", "2i", 0.3136, 0.5956, 0.6514], ["V", "2i", 0.1196, 0.08, 0.7296], ["As", "2i", 0.3461, 0.8504, 0.1906], ["O", "2i", 0.0022, 0.7952, 0.4999], ["O", "2i", 0.1653, 0.9966, 0.2579], ["O", "2i", 0.2103, 0.2685, 0.9083], ["O", "2i", 0.2259, 0.8114, 0.926], ["O", "2i", 0.3963, 0.6191, 0.3075], ["O", "2i", 0.4075, 0.0053, 0.7201]], "relaxed_in": "r²SCAN", "starting_structure": "a calculated one from the Materials Project"}, "ground_state": {"method": "r²SCAN", "program": "dft", "energy_above_hull_meV_per_atom": 1, "magnetic_order": "none"}, "notes_on_the_results": {"notes": ["By Löwdin's projections, As's p orbital along the axis of Vzz holds 0.66 electrons, and the two across it 0.66 each on average. These counts move charge from anions to cations, so they compare only between sites with like neighbours, and to about 0.03 electron. In our tests an imbalance of under 0.2 electron followed the gradient poorly.", "Where the asymmetry is near 1, Vzz's sign and axis say little.", "The remaining notes are on the crystal's structure and ground state.", "The crystal's relaxation moved far from the starting structure."]}, "run_times": {"this_property": ["r²SCAN single point with electric field gradients (20 atoms, 150 k-points): 23 s on 16 vCPUs (AMD EPYC).", "r²SCAN single point (20 atoms, 150 k-points): 20 s on 16 vCPUs (AMD EPYC).", "Together these used 11 vCPU-minutes."]}}